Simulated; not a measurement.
{"formula": "NaTa(BO3)2", "space_group": "R-3", "property": "relaxed structure and formation energy", "method": {"name": "r²SCAN", "program": "dft", "known_error": "On oxides and halides in our tests, it missed measured formation enthalpies by 0.07 eV per atom and volumes by 1% on average. Its competing phases and elements may have used any of our builds. Put on one zero, their energies agreed within 0.13 meV per atom in nine of ten, but about one magnetic run in fifty ended in another state."}, "notes": ["A learned potential took the relaxation's first steps, and DFT finished it. No distortion of lower symmetry was looked for, except any that an order of spins or orbitals brings, so the crystal may be unstable against one.", "The values with spin–orbit coupling rest on a further run, with no atom moved. All the others leave it out.", "The hull is built from a list of measured and predicted phases of these elements, in the same method. Most of those were relaxed by a learned potential and then loosely by DFT, which in a few left the potential's cell as it was.", "In our tests the cohesive energies of 22 transition metals missed by 0.4 eV per atom on average, and a compound carries its elements' errors in proportion.", "The formation energy is relative to bcc Na, bcc Ta, α-rhombohedral B and O₂ molecules.", "Our list of phases has no other structure of this formula, so none was compared.", "In a wide-gap oxide of Ti, V, Nb, Ta, Mo or W, the gap in r²SCAN is typically 0 to 15% below the measured edge of absorption, by our tests."], "values": {"formation_energy_eV_per_atom": -2.736, "energy_above_hull_meV_per_atom": 20, "cohesive_energy_eV_per_atom": 6.58, "band_gap_eV": 4.53, "gap_is_direct": false, "least_direct_gap_eV": 4.82, "density_g_per_cm3": 4.89, "volume_Å3_per_atom": 10.93, "magnetic_order": "none", "formation_energy_with_spin_orbit_eV_per_atom": -2.735, "band_gap_with_spin_orbit_eV": 4.47, "least_direct_gap_with_spin_orbit_eV": 4.77, "dimensions_of_bonding": 3, "is_polar": false, "nearest_neighbours_Å": {"B–O": 1.37, "Ta–O": 1.98, "Na–O": 2.48}, "neighbours": {"Na": "6 O at 2.48 Å [NaO₆ octahedron]", "Ta": "6 O at 1.98 Å [TaO₆ octahedron]", "B": "3 O at 1.37 Å", "O": "1 B at 1.37 Å, 1 Ta at 1.98 Å (B–O–Ta 131°) and 1 Na at 2.48 Å"}, "shortest_distances_of_other_pairs_Å": {"Na–Ta": 3.86}, "lowest_mixture_of_other_formulas": [{"formula": "Na3B7O12", "space_group": "P-1", "share_of_atoms": 0.44, "formation_energy_eV_per_atom": -2.548, "structure_is_from": "the Materials Project"}, {"formula": "TaBO4", "space_group": "I4_1/amd", "share_of_atoms": 0.36, "formation_energy_eV_per_atom": -2.931, "structure_is_from": "the Materials Project"}, {"formula": "NaTaO3", "space_group": "Pnma", "share_of_atoms": 0.2, "formation_energy_eV_per_atom": -2.898, "structure_is_from": "the Materials Project"}], "energy_above_that_mixture_meV_per_atom": 20}, "structure": {"cell": {"a": 4.904, "c": 15.744}, "sites": [["Na", "3a", 0, 0, 0], ["Ta", "3b", 0, 0, 0.5], ["B", "6c", 0, 0, 0.2399], ["O", "18f", 0.0295, 0.4198, 0.9065]], "relaxed_in": "r²SCAN", "before_relaxation": {"source": "a calculated one from the Alexandria database", "space_group": "R-3", "cell": {"a": 4.964, "c": 16.155}, "sites": [["Na", "3a", 0, 0, 0], ["Ta", "3b", 0, 0, 0.5], ["B", "6c", 0, 0, 0.2384], ["O", "18f", 0.0294, 0.4247, 0.9053]]}}, "notes_on_the_results": {"notes": ["Through its 6 O, Na shares corners with 6 Ta and 6 B. Through its 6 O, Ta shares corners with 6 Na and 6 B. Through its 3 O, B shares corners with 3 Na and 3 Ta.", "No moments survive from a start with parallel spins.", "The band gap is indirect, from the zone-boundary point k = (0.5, 0, 0.5) to the zone-boundary point k = (0, 0, 1.5). The least direct gap lies at the zone-boundary point k = (0, 0.5, 1). Here k is in the reciprocal axes of the conventional cell."]}, "run_times": {"relaxation_and_ground_state": ["The learned potential PET-MAD, first guess at the structure, which DFT may not use (10 atoms): 14 s on 4 vCPUs (AMD EPYC).", "r²SCAN single point, 3 runs (10 atoms): from 4 s (98 k-points, spin-polarised) to 6 s (432 k-points) on 4 vCPUs, summing to 15 s.", "r²SCAN relaxation (10 atoms, 98 k-points, 6 steps): 5 s on 4 vCPUs (AMD EPYC).", "r²SCAN single point with band energies, 3 runs (10 atoms, 98 k-points): from 3 s (bands at 19 k-points) to 13 s (bands at 85 k-points) on 4 vCPUs, summing to 25 s.", "r²SCAN+SOC single point with band energies (10 atoms, 4×4×4 k-mesh, bands at 8 k-points): 9 s on 4 vCPUs (AMD EPYC).", "Together these used 4.5 vCPU-minutes."]}}